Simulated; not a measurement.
{"formula": "La3YO6", "space_group": "R-3", "property": "point defect", "of": {"defect": "Nd on La's site"}, "method": {"name": "r²SCAN supercell at one k-point, searched from several starting structures in PBEsol, corrected for its size, and set against HSE06's band edges, with the 4f electrons of Nd held in the core, as many as Nd³⁺ has", "program": "VASP 6.6.1, with our DFT code for the band edges and the permittivity, and pydefect 0.10.1 for the correction", "known_error": "This sort of defect wasn't checked systematically, but donors' levels deeper than 0.1 eV were 0.4 eV from measured ones on average, and anion vacancies' 0.6 eV; any level at which the 4f shell of Nd gains or loses an electron is missing, and so is any charge that needs one; formation energies were 0.5 eV off for Schottky and Frenkel pairs, nearly all in halides, and a like calculation of neutral oxygen vacancies was 0.8 eV off."}, "notes": ["Charges from +4 to −2 were calculated, in a supercell of 60 atoms whose images lie 10.1 Å apart. There, at one mean-value k-point, away from Γ, VASP relaxed 22 defect structures with PBEsol, and then, with r²SCAN, the best at each charge that the defect held. A relaxation stops, often at its first step in the second functional, once it is predicted to gain under 4 meV more in the first or 8 meV in the second, and that gain is counted. One that runs out of steps may have up to 50 meV left. The size correction (after Kumagai and Oba) uses a static permittivity of 14.9 to 16.6 by axis.", "O₂ is taken as no richer than at 1000 K and 1 bar, and all else is at 0 K.", "The remaining notes are on the crystal's structure and ground state.", "The gap in r²SCAN is typically 20 to 30% too narrow, by our tests."], "caution": "Some of these results are doubtful; see the notes after them.", "values": {"host_band_gap_eV": 5.38, "stable_charges": null, "transition_levels": null, "formation_energy_with_fermi_level_at_valence_band_top_eV": {"-1": null}, "formation_energy_with_fermi_level_in_mid_gap_eV": null, "growth_for_these_energies": {"favours_the_defect": "most", "chemical_potentials_from_elements_at_0_K_eV": {"Nd": -7.4, "La": -7.56}, "in_equilibrium_with": ["solid La₂O₃ from the Materials Project", "solid Y₂O₃ from the Materials Project", "solid Nd₃YO₆ (structure by analogy)"]}}, "structure": {"cell": {"a": 10.145, "c": 11.787}, "sites": [["La", "18f", 0.0384, 0.2661, 0.2089], ["Y", "3a", 0, 0, 0], ["Y", "3b", 0, 0, 0.5], ["O", "18f", 0.0274, 0.1845, 0.8776], ["O", "18f", 0.0303, 0.2121, 0.4056]], "relaxed_in": "r²SCAN", "starting_structure": "a calculated one from the Alexandria database"}, "ground_state": {"method": "r²SCAN", "program": "our DFT code", "energy_above_hull_meV_per_atom": 4, "magnetic_order": "none"}, "notes_on_the_results": {"notes": ["Aligned by the mean electrostatic potential, HSE06's valence-band top lies 0.69 eV below r²SCAN's, and its conduction-band bottom 0.36 eV above r²SCAN's, whose gap is 4.34 eV with the supercell's settings. Unless it is said below, a deep level stays put while those edges move, so its depth changes by that edge's shift.", "At a charge of 0, it has 6 O at 2.34 to 2.48 Å, where La had 6 O at 2.37 to 2.52 Å. At a charge of −2, with two unpaired electrons and 75% of the atoms' spin on two Y, five La and one Nd, it has 6 O at 2.34 to 2.57 Å, where La had 6 O at 2.37 to 2.52 Å. At a charge of +1 the defect has the localised hole. It is shared by two O, which close from 2.99 to 2.77 Å and hold 36% and 32% of its orbital.", "At a charge of +2 it or the atoms near it can rearrange, but the best such structure that was found misses being stable by 0.07 eV where it comes nearest: it has 6 O at 2.32 to 2.42 Å, where La had 6 O at 2.37 to 2.52 Å, and lies 0.5 Å off the site, and 2 O atoms have moved 0.8 Å off their sites, and two O have formed a bond of 1.55 Å.", "These energies put the crystal 4 meV per atom above its competing phases of other formulas, which is within the functional's error, so it is taken as level with them, which narrows the chemical potentials' range or fixes them.", "The following capture's numbers are only for information, and aren't settled, since the energy of one of its two charges isn't. At a charge of +1 the defect can capture an electron from the conduction-band bottom, which frees 4.85 eV. The atoms then move, by 2.4 amu^½ Å in mass-weighted distance, and give 0.81 eV to phonons, so the emission peaks at 4.04 eV. Of that relaxation, 0.33 eV is the correction for the cell's size, mostly for the ions' polarisation beyond it. The motion and its forces are only those within the cell. By the forces that set off that motion, the phonons' mean energy is 47 meV, and so the Huang–Rhys factor is 17. That makes the band 0.46 eV wide at half its height in the cold, and 0.54 eV at 300 K. The two states' parabolas cross 5.1 eV up, which is the classical barrier to capture without light. Any error in HSE06's gap passes into these energies.", "The 4f electrons of Nd are held in the core, so any band edge, level or trapping that they would bring is left out. Much of the conduction-band bottom lies on La, whose 4f levels r²SCAN misplaces, so the defect's levels are less sure than usual.", "At a charge of −2, but for the move of the conduction-band bottom to HSE06's, electrons are bound hardly more deeply than in the perfect crystal, if at all, and may lie on the host. So that charge isn't counted. A hole traps itself beside it by 0.53 eV, and in the perfect crystal by 0.47 eV, so the defect hardly binds it, and the energy and levels at a charge of +1 aren't counted. Whether a charge more positive than −1 is stable isn't known, since that turns on an energy that this method can't give. Whether a charge more negative than −1 is stable isn't known, since that turns on an energy that this method can't give.", "These numbers aren't settled, and are only for information. The charges that came out stable are +1, 0 and −2. With the Fermi level at the valence-band top, the formation energy came out at −0.44 eV at a charge of +2, −0.51 eV at +1, 0.02 eV at 0, 10.20 eV or less at −1 and 10.45 eV at −2. A bound isn't a run's energy, but that of the next charge with a weakly bound carrier added. A localised carrier's energy is from an orbital of the distorted cell without it, and moves with its band edge from r²SCAN to HSE06. Counted from the valence-band top, the runs put the level (+1/0) at 0.53 eV and the level (0/−2) at 5.21 eV. In mid-gap the formation energy came out at 0.02 eV.", "Each charge's spin was chosen at a k-point that splits degenerate levels, and in PBEsol unless another came close there, so a higher one may be the true one. An electron that might trap itself beside it wasn't sought. Only the nearest neighbours are listed, so longer bonds may be left out. HSE06 often makes so wide a gap too narrow, by a few tenths of an eV or, in the widest, by over 2 eV, so levels may lie further from one edge or both than is given, and one just inside the true gap may be missed. The edges' error also passes into the formation energies of charged states, and of those with a shallow or localised carrier.", "The remaining notes are on the crystal's structure and ground state.", "Learned potentials relaxed some other structures of this formula and put them higher, and DFT didn't calculate them, so one may still be lower."]}, "run_times": {"this_property": ["Our DFT code, r²SCAN single point (20 atoms, 32 k-points): 11 s on 4 vCPUs (Intel Xeon 6975P-C).", "Our DFT code, HSE06 single point with band energies (20 atoms, 3×3×3 k-mesh, bands at 1 k-point): 72 s on 16 vCPUs (AMD EPYC).", "Our DFT code, r²SCAN single point with band energies (20 atoms, 54 k-points, bands at 4 k-points): 6 s on 16 vCPUs (AMD EPYC).", "Our DFT code, r²SCAN DFPT Γ-point phonons, permittivity and Born charges with their ground state (20 atoms, 32 k-points, further k-points of its own for the field's response): 32 s on 16 vCPUs (AMD EPYC).", "pydefect, finite-size charge corrections, 30 runs: 2 to 5 s each on 4 vCPUs (AMD EPYC), summing to 78 s.", "Its runs, timed or not, include those on the perfect crystal, and any on an element, but not those behind its hull of competing phases."]}}